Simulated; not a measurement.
{"material": "amorphous In₅₁Zn₄₉ oxide", "family": "amorphous oxide semiconductors", "design": {"base": "Zn", "second": "In", "second_percent": 51, "third": null, "third_percent": 0, "fourth": null, "fourth_percent": 0}, "nominal_atomic_percent": {"In": 22.62, "O": 55.65, "Zn": 21.73}, "method": "One cell of this glass, which learned potentials quenched from the melt and DFT then relaxed. One cell's values scatter about the glass's. Springs kept the hot anions from pairing. So fast a quench leaves more disorder than a real glass has, and the composition may really crystallise or unmix. VASP then calculated the cells in r²SCAN+rVV10 at one k-point, without spin. A cell counts as relaxed if no force is over 0.15 eV/Å. A learned potential proposes how the ions follow a strain or a field, and directions in which it slides are pinned. That can leave one cell's modulus a fifth too high. The moduli are Voigt's averages, an upper bound. Neighbours are counted within 1.32 times the cation's usual distance to its three nearest anions, and their means are over the cations. The mean bond length averages each kind of bond's median. The formation energy is from the elements' crystals and molecules, whose runs had their own cutoff and k-meshes, with no correction. The electrons' responses are plain r²SCAN's. ε∞ is from our DFT code, by perturbation theory on a 3×3×3 mesh, with the cells as VASP had relaxed them. The ions' part of κ is VASP's, with Born charges from a finite field at one k-point. The spectrum is VASP's, of independent electrons on a 3×3×3 mesh, with the empty bands raised by HSE06's shift. Tauc's line is fitted where α is 30,000 to 200,000 per cm, and no gap is given where it ends well below the cells' lowest transitions. The index is at 633 nm, from our DFT code's ε∞, with that spectrum's dispersion.", "check_against_measurements": {"summary": "Against measurements on dense films and bulk glasses of oxides and oxynitrides, this method's mean error, and its root-mean-square error in a change, were: density 1% low and 5% (45 cases); Young's modulus 18% low and 21% (29 cases); index 1% high and 3% (34 cases); dielectric constant κ 3% low and 37% (76 cases); Tauc gap 13% low and 23% (31 cases, and 1 with no value). Over amorphous materials of all sorts, they were 1% high and 2% for 50 bond lengths, and 1% high and 13% for 53 coordination numbers. No formation energy or thermal conductivity was compared. Those cases had ε∞ from VASP's finite field at one k-point, so the index and κ with our DFT code's ε∞ haven't been compared with measurements.", "properties": {"density": {"bar": "met", "least_change_taken_as_resolved": "12%"}, "Young's modulus": {"bar": "missed, with an error in a change of 21% (23% among films), against a bar of 11% and 64% for predicting no change", "least_change_taken_as_resolved": "26%"}, "refractive index": {"bar": "missed, with an error in a change of 4.1% among films, against a bar of 3.5% and 19% for predicting no change", "least_change_taken_as_resolved": "7%"}, "dielectric constant κ": {"bar": "missed, with an error in a change of 37% (45% among films), against a bar of 15% and 90% for predicting no change", "least_change_taken_as_resolved": "57%"}, "mean bond length": {"bar": "missed, with an error in a change of 2.7% among films, against a bar of 2% and 22% for predicting no change", "least_change_taken_as_resolved": "4%"}, "mean coordination number": {"bar": "missed, with an error in a change of 13% (15% among films), against a bar of 10% and 69% for predicting no change", "least_change_taken_as_resolved": "17%"}}}, "atoms_in_the_cell": {"In": 22, "O": 54, "Zn": 21}, "density_g_per_cm3": 6.269, "youngs_modulus_gpa": 100.461, "mean_coordination": 5.0, "mean_bond_length_angstrom": 2.094, "formation_energy_ev_per_atom": -1.672, "static_dielectric_constant": 14.638, "refractive_index": 2.22, "bulk_modulus_gpa": 105.252, "shear_modulus_gpa": 37.46, "electronic_dielectric_constant": 4.48, "hse06_gap_between_levels_at_gamma_ev": 1.99, "failures": [], "structure_from_the_learned_potential": {"cubic_cell_side_angstrom": 10.83, "positions_angstrom": {"In": [[7.146, 9.041, 10.337], [1.983, 0.437, 10.375], [10.155, 0.063, 7.957], [3.808, 1.972, 1.752], [9.496, 5.552, 0.575], [3.369, 2.31, 5.174], [5.519, 10.233, 6.297], [3.11, 10.294, 3.739], [0.225, 7.495, 2.962], [0.727, 3.049, 7.554], [8.251, 2.784, 9.369], [4.98, 0.544, 9.244], [1.758, 6.374, 9.947], [10.024, 8.529, 10.263], [0.083, 10.606, 4.442], [3.044, 5.301, 7.211], [5.905, 7.227, 3.571], [4.808, 9.308, 1.381], [6.47, 2.091, 3.94], [6.135, 5.361, 6.386], [2.837, 7.551, 4.862], [2.448, 10.592, 7.135]], "O": [[5.88, 2.575, 1.884], [8.782, 9.659, 0.774], [2.979, 3.408, 3.1], [8.68, 1.924, 0.381], [5.109, 5.657, 2.403], [5.123, 7.926, 10.673], [1.944, 0.705, 5.081], [9.538, 8.89, 3.843], [1.702, 2.124, 0.741], [5.861, 9.585, 8.337], [8.286, 3.076, 4.258], [7.467, 0.373, 3.097], [7.126, 9.023, 5.596], [10.312, 4.192, 6.354], [3.656, 9.332, 5.836], [10.718, 0.774, 2.567], [0.114, 7.156, 0.903], [5.929, 4.918, 10.509], [1.83, 6.137, 3.566], [3.332, 6.791, 8.649], [8.697, 9.5, 8.708], [9.593, 0.633, 5.795], [4.234, 1.065, 7.005], [1.358, 1.221, 8.267], [4.141, 8.442, 3.272], [0.111, 4.312, 1.526], [8.263, 7.247, 10.391], [0.592, 9.602, 6.853], [2.845, 5.273, 0.487], [7.224, 6.174, 4.745], [6.411, 6.869, 7.91], [5.237, 3.47, 5.056], [0.285, 7.327, 9.026], [9.606, 2.089, 8.005], [8.905, 4.769, 9.488], [6.609, 8.467, 2.106], [1.581, 6.607, 6.279], [9.992, 6.113, 4.122], [6.358, 2.095, 8.886], [7.577, 3.966, 7.122], [3.966, 2.214, 10.337], [6.727, 1.093, 5.865], [2.143, 3.742, 6.048], [1.674, 4.427, 8.859], [4.771, 4.19, 7.654], [4.442, 1.059, 3.756], [0.1, 10.47, 10.159], [4.35, 6.129, 5.336], [1.437, 8.997, 3.863], [8.042, 5.255, 1.937], [6.004, 10.705, 0.217], [3.242, 10.163, 9.174], [3.225, 10.695, 1.511], [9.223, 7.106, 6.887]], "Zn": [[2.363, 3.481, 10.376], [8.902, 2.662, 6.035], [0.101, 2.519, 1.969], [8.569, 4.844, 3.731], [5.934, 2.563, 6.952], [9.867, 0.425, 0.836], [7.153, 1.142, 1.263], [8.761, 7.45, 5.022], [6.451, 4.38, 1.527], [7.719, 8.329, 7.429], [4.216, 4.744, 3.852], [0.644, 5.24, 5.135], [0.249, 7.727, 7.151], [8.167, 9.435, 2.583], [4.768, 7.98, 8.686], [1.878, 4.806, 2.176], [9.112, 5.261, 7.481], [4.625, 6.165, 0.536], [7.176, 5.953, 9.453], [5.086, 3.583, 9.462], [8.04, 10.677, 4.977]]}}, "structure_relaxed_by_dft": {"cubic_cell_side_angstrom": 10.805, "positions_angstrom": {"In": [[7.12, 9.016, 10.301], [1.983, 0.446, 10.348], [10.121, 0.062, 7.936], [3.801, 1.967, 1.743], [9.478, 5.547, 0.572], [3.356, 2.317, 5.154], [5.5, 10.216, 6.271], [3.098, 10.274, 3.721], [0.241, 7.465, 2.95], [0.716, 3.044, 7.542], [8.223, 2.805, 9.349], [4.965, 0.537, 9.225], [1.736, 6.364, 9.939], [10.001, 8.512, 10.228], [0.085, 10.569, 4.449], [3.031, 5.293, 7.211], [5.903, 7.214, 3.58], [4.808, 9.289, 1.393], [6.453, 2.084, 3.929], [6.124, 5.336, 6.375], [2.841, 7.538, 4.855], [2.439, 10.574, 7.117]], "O": [[5.866, 2.567, 1.878], [8.753, 9.653, 0.749], [2.969, 3.386, 3.095], [8.679, 1.949, 0.385], [5.106, 5.651, 2.397], [5.11, 7.917, 10.644], [1.936, 0.713, 5.072], [9.527, 8.868, 3.833], [1.674, 2.116, 0.754], [5.856, 9.566, 8.307], [8.269, 3.053, 4.248], [7.432, 0.364, 3.086], [7.083, 8.984, 5.552], [10.275, 4.173, 6.329], [3.643, 9.312, 5.831], [10.672, 0.769, 2.578], [0.154, 7.149, 0.885], [5.941, 4.888, 10.491], [1.859, 6.127, 3.556], [3.306, 6.785, 8.643], [8.67, 9.48, 8.672], [9.568, 0.629, 5.79], [4.223, 1.074, 6.994], [1.356, 1.218, 8.25], [4.137, 8.427, 3.268], [0.108, 4.319, 1.54], [8.248, 7.228, 10.39], [0.585, 9.589, 6.813], [2.849, 5.258, 0.48], [7.22, 6.141, 4.739], [6.385, 6.85, 7.888], [5.229, 3.47, 5.043], [0.258, 7.285, 8.987], [9.584, 2.081, 8.007], [8.917, 4.772, 9.463], [6.604, 8.436, 2.101], [1.583, 6.589, 6.261], [9.993, 6.089, 4.107], [6.343, 2.077, 8.879], [7.56, 3.953, 7.135], [3.939, 2.195, 10.318], [6.717, 1.088, 5.853], [2.127, 3.744, 6.028], [1.653, 4.425, 8.843], [4.748, 4.184, 7.646], [4.44, 1.05, 3.753], [0.108, 10.436, 10.124], [4.359, 6.129, 5.333], [1.436, 8.973, 3.852], [8.037, 5.26, 1.949], [5.984, 10.684, 0.219], [3.23, 10.127, 9.143], [3.211, 10.666, 1.5], [9.196, 7.101, 6.859]], "Zn": [[2.327, 3.474, 10.364], [8.87, 2.639, 6.035], [0.072, 2.52, 1.98], [8.563, 4.823, 3.74], [5.908, 2.545, 6.95], [9.855, 0.431, 0.822], [7.151, 1.139, 1.246], [8.747, 7.425, 4.997], [6.451, 4.371, 1.538], [7.683, 8.31, 7.4], [4.192, 4.749, 3.841], [0.664, 5.199, 5.119], [0.251, 7.711, 7.117], [8.164, 9.412, 2.565], [4.73, 7.984, 8.661], [1.887, 4.796, 2.168], [9.107, 5.265, 7.465], [4.631, 6.147, 0.525], [7.164, 5.943, 9.424], [5.063, 3.569, 9.45], [8.023, 10.639, 4.957]]}}, "run_times": ["melt and quench on the learned potential PET-MAD-S 1.6, 3 runs (97 atoms): 8,099 to 8,819 s each on 4 vCPUs (AMD EPYC).", "r²SCAN response to a field in our DFT code, 4 runs (97 to 99 atoms): 25 to 34 s each on one H100."]}